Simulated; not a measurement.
{"formula": "Tl2CdFeF6", "space_group": "Immm", "property": "refractive index and optical absorption", "method": {"name": "r²SCAN+U by independent particles, moved to HSE06's gap, without excitons, local fields, phonons or spin–orbit coupling", "program": "dft", "known_error": "We have no test on magnets, and in our tests on 54 other crystals with direct gaps over 1.2 eV, it missed the refractive index measured below the gap by 3% on average."}, "notes": ["In a magnet one shift for all transitions is crude, and those within an ion's own shell, which colour many such crystals, are missing. If p, d or f levels of Tl form a band edge, spin–orbit coupling mixes them, which can brighten a weak or forbidden transition, though not one that parity forbids, and can shrink the spread between polarisations.", "Spin–orbit coupling, which is left out, narrows the band gap by an estimated 0.15 eV, and may move the onsets by as much.", "The onsets share the error of HSE06's gap. In our tests on 44 magnetic insulators of 3d metals, HSE06 missed the measured gap, mostly an edge of absorption, by 0.7 eV on average, and was usually too wide.", "The remaining notes are on the crystal's structure and ground state.", "In our tests on five chlorides and bromides, the gap in r²SCAN with a U was up to 1.5 eV too narrow. We have tested no fluoride, whose gap may be several eV too narrow.", "With spin–orbit coupling a gap in r²SCAN+U is usually too narrow, so it needn't be nearer the real one than the gap without.", "r²SCAN+U can choose the wrong magnetic order, or give one to a crystal that really has none."], "caution": "Some of these results are doubtful; see the notes after them.", "structure": {"cell": {"a": 5.997, "b": 6.1, "c": 8.638}, "sites": [["Tl", "4i", 0, 0, 0.2507], ["Cd", "2b", 0, 0.5, 0.5], ["Fe", "2d", 0.5, 0, 0.5], ["F", "4j", 0.5, 0, 0.2561], ["F", "8n", 0.2363, 0.2561, 0]], "relaxed_in": "r²SCAN+U (U = 2.5 eV on Fe)", "starting_structure": "a calculated one from the Alexandria database"}, "values": {"refractive_index_at_long_wavelengths": 1.8, "electronic_permittivity": 3.25, "refractive_index_at_589_nm": 1.84, "birefringence_at_long_wavelengths": 0.005, "birefringence_at_589_nm": 0.005, "abbe_number": null, "onset_of_direct_absorption_at_1_per_μm_eV": 4.59, "onset_above_band_gap_eV": 2.28, "onset_of_direct_absorption_at_10_per_μm_eV": 5.11, "direct_absorption_at_589_nm_per_μm": 0, "efficiency_of_an_ideal_solar_cell_0.5_μm_thick_by_direct_absorption_percent": 0.4}, "ground_state": {"method": "r²SCAN+U", "program": "dft", "energy_above_hull_meV_per_atom": 0, "magnetic_order": "antiferromagnetic"}, "notes_on_the_results": {"notes": ["Every transition is moved up by 0.50 eV, which makes the least direct gap 2.31 eV, as in HSE06. That is also its band gap.", "The transition across r²SCAN+U's least direct gap is forbidden or nearly so: its Kane energy 2|p|²/m is under 0.01 eV. The first transition at that point whose mean Kane energy is 1 eV or more lies 2.65 eV higher.", "Direct absorption that is under 1 per μm, but can still matter in a thick piece, begins at the least direct gap of 2.31 eV.", "Some polarisation reaches 1 per μm at 4.52 eV, and at 4.69 eV all of them do, a spread of 0.17 eV. By axis, it is first reached at 4.59 eV along a, 4.57 eV along b and 4.62 eV along c.", "Up to 9 eV, the mean ε₂, smoothed by 0.1 eV, has peaks of 4.3 at 7.7 eV and 5.6 at 8.7 eV.", "The mean index rises by 0.0290 from 656 to 486 nm, for an Abbe number of 29.0, which doesn't count, since the crystal absorbs at or near those wavelengths.", "Sunlight (AM1.5G) offers 8.8 mA/cm² above the band gap of 2.31 eV, of which a film 500 nm thick on a mirror, with no reflection at its front, absorbs 0.2. With only the radiative loss of a perfect absorber with that gap, a film's efficiency would be 0.4%.", "The order of its spins splits polarisations that the given structure makes alike, so the spread of the onsets is unsure, and the birefringence may owe something to that order."]}, "run_times": {"this_property": ["HSE06 single point with band energies (20 atoms, 30 k-points, bands at 4 k-points, spin-polarised): 70 s on 16 vCPUs (Intel Xeon).", "r²SCAN+U single point with independent-particle optics (20 atoms, 180 k-points, 180 bands, k·p interpolation between the k-points, spin-polarised): 2.3 min on 16 vCPUs (Intel Xeon).", "r²SCAN+U single point with independent-particle optics (20 atoms, 180 k-points, 1 k-point for the optics, 40 empty bands, spin-polarised): 1.8 min on 16 vCPUs (Intel Xeon).", "Together these used 83 vCPU-minutes."]}}